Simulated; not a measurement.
{"formula": "Ti5Pd4In", "space_group": "Pmmm", "property": "altermagnetism and spin splitting", "method": {"name": "r²SCAN", "program": "dft", "known_error": "Its classing of a given order agreed with a second analysis for all 137 antiferromagnets in our tests, so it is as sure as the calculated order and structure."}, "notes": ["In the calculated order, spins are parallel out to 2.88 Å, and opposed in all of the Ti3–Ti3 pairs at 3.25 Å and in all of the Ti1–Ti1 pairs at 3.90 Å. An element's sites are numbered as they come in the structure. The real crystal's pattern can be another.", "The remaining notes are on the crystal's structure and ground state.", "r²SCAN can give a metal moments that are too large, or that the real one lacks, and can choose the wrong order."], "caution": "The crystal's structure or ground state is in some doubt; see the notes after the results.", "values": {"is_altermagnet": false, "largest_spin_moment_within_a_sphere_μB": 0.72}, "structure": {"cell": {"a": 2.875, "b": 3.903, "c": 14.407}, "sites": [["Ti", "1a", 0, 0, 0], ["Ti", "2q", 0, 0, 0.1954], ["Ti", "2q", 0, 0, 0.3873], ["Pd", "2t", 0.5, 0.5, 0.0973], ["Pd", "2t", 0.5, 0.5, 0.2935], ["In", "1h", 0.5, 0.5, 0.5]], "relaxed_in": "r²SCAN", "starting_structure": "a calculated one from the Alexandria database"}, "ground_state": {"method": "r²SCAN", "program": "dft", "energy_above_hull_meV_per_atom": 52, "magnetic_order": "antiferromagnetic", "kind_of_order_is_decided_in_this_method": false}, "notes_on_the_results": {"notes": ["It isn't an altermagnet, since a translation takes one spin's atoms to the other's, which makes the two spins' bands the same at every k-point. None of the orders that were searched is one.", "The remaining notes are on the crystal's structure and ground state.", "The magnetic order is undecided, since the lowest states are too close to rank with confidence."]}}